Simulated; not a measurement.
{"formula": "CsPaTe2Cl", "space_group": "P2_1/m", "property": "Bader charges", "method": {"name": "r²SCAN+rVV10, with Bader's analysis of the density", "program": "our DFT code", "known_error": "In our tests on over 100 crystals, our DFT code's and VASP's mean charges of an element differed by 0.01 e in the median, and by about 0.3 e at most, in perchlorates, where our DFT code's match a calculation with all the electrons."}, "notes": ["Sites are numbered by element in the order of the structure's list, and are given only where an element's atoms differ by 0.05 e or more.", "A Bader charge is not an oxidation state: in a salt it's usually smaller, and in an alloy it also counts how the atoms share the space.", "Our own script averages the atoms' charges, and gives any maximum of the density on a bond between two like atoms of a non-metal or metalloid to those atoms.", "The values leave out spin–orbit coupling.", "The remaining notes are on the crystal's structure and ground state.", "Few compounds of Pa have been made, so a missing competing phase is likelier than usual.", "A partly filled 5f shell has several states in r²SCAN, and a calculation can end in one that is up to 0.1 eV per atom above the lowest, with another gap and another ranking of the magnetic orders.", "r²SCAN puts the filled 5f levels of protactinium too high and the empty ones too low, so the real gap may be much wider than r²SCAN's.", "With spin–orbit coupling a gap in r²SCAN+rVV10 is usually too narrow, so it needn't be nearer the real one than the gap without.", "r²SCAN+rVV10 can choose the wrong magnetic order, or give one to a crystal that really has none."], "caution": "The crystal's structure or ground state is in some doubt; see the notes after the results.", "values": {"mean_charges_e": {"Cs": 0.82, "Pa": 2.02, "Te": -1.06, "Cl": -0.71}, "charges_of_unlike_sites_e": {"Te1": -1.02, "Te2": -1.11}, "mean_basin_volumes_Å3": {"Cs": 39.7, "Pa": 23.0, "Te": 49.4, "Cl": 33.5}}, "structure": {"cell": {"a": 9.495, "b": 4.522, "c": 9.856, "beta": 110.02}, "sites": [["Cs", "2e", 0.1798, 0.25, 0.2835], ["Pa", "2e", 0.3481, 0.25, 0.8026], ["Te", "2e", 0.6064, 0.25, 0.3825], ["Te", "2e", 0.6949, 0.25, 0.9904], ["Cl", "2e", 0.0597, 0.25, 0.6607]], "relaxed_in": "r²SCAN+rVV10", "starting_structure": "a calculated one from the Alexandria database"}, "ground_state": {"method": "r²SCAN+rVV10", "program": "our DFT code", "energy_above_hull_meV_per_atom": 22, "magnetic_order": "antiferromagnetic"}, "notes_on_the_results": {"notes": ["The remaining notes are on the crystal's structure and ground state.", "The crystal's relaxation moved far from the starting structure.", "The ground state's moments on protactinium are the spins alone, without the orbital moments that spin–orbit coupling brings. The real moments on protactinium, and their order, may be quite different, or they may vanish."]}, "run_times": {"this_property": ["Our DFT code, r²SCAN+rVV10 single point with Bader charges (20 atoms, 48 k-points, spin-polarised): 7.1 min on 16 vCPUs (Intel Xeon)."]}}